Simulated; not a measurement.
{"formula": "Ti5NbMn4", "space_group": "P4/mmm", "property": "electric field gradients and quadrupole couplings", "method": {"name": "r²SCAN", "program": "dft", "known_error": "In our tests on 74 crystals, none a known magnet or with a U, 83 quadrupole couplings lay typically 10% from the measured ones, but small ones can be far off, and in four salts with nearly degenerate d orbitals Fe's Mössbauer splittings were mostly 1.6 to 3 times too large."}, "notes": ["The gradients are for atoms at rest. Vzz is the tensor's principal value of largest size. A coupling is the size of eQVzz/h, for the isotope's tabulated quadrupole moment Q (Stone, IAEA, INDC(NDS)-0833, 2021). A site's number counts its element's sites in the structure's order.", "The gradients are those of the magnetic state, whose order, uneven filling of the orbitals or slight distortion can give a site a gradient or an asymmetry that the structure's symmetry forbids. Where it makes a site's atoms differ, the largest is given. An NQR line leaves out the hyperfine field of that order, which would split it.", "The remaining notes are on the crystal's structure and ground state.", "r²SCAN can give a metal moments that are too large, or that the real one lacks, and can choose the wrong order."], "caution": "The crystal's structure or ground state is in some doubt; see the notes after the results.", "structure": {"cell": {"a": 3.005, "c": 15.97}, "sites": [["Ti", "1a", 0, 0, 0], ["Ti", "2g", 0, 0, 0.1932], ["Ti", "2g", 0, 0, 0.3748], ["Nb", "1d", 0.5, 0.5, 0.5], ["Mn", "2h", 0.5, 0.5, 0.0949], ["Mn", "2h", 0.5, 0.5, 0.2857]], "relaxed_in": "r²SCAN", "starting_structure": "a calculated one from the Alexandria database"}, "values": {"sites": {"Ti1": {"Vzz_1e21_V_per_m2": 0.26, "asymmetry": 0.0, "isotope": "49Ti", "quadrupole_coupling_size_MHz": 1.56, "highest_NQR_line_MHz": 0.333}, "Ti2": {"Vzz_1e21_V_per_m2": -0.21, "asymmetry": 0.0, "isotope": "49Ti", "quadrupole_coupling_size_MHz": 1.27, "highest_NQR_line_MHz": 0.272}, "Ti3": {"Vzz_1e21_V_per_m2": 0.51, "asymmetry": 0.0, "isotope": "49Ti", "quadrupole_coupling_size_MHz": 3.03, "highest_NQR_line_MHz": 0.649}, "Nb": {"Vzz_1e21_V_per_m2": -2.3, "asymmetry": 0.0, "Vzz_axis": "along c", "isotope": "93Nb", "quadrupole_coupling_size_MHz": 17.8, "highest_NQR_line_MHz": 2.96}, "Mn1": {"Vzz_1e21_V_per_m2": null}, "Mn2": {"Vzz_1e21_V_per_m2": 1.54, "asymmetry": 0.0, "isotope": "55Mn", "quadrupole_coupling_size_MHz": 12.3, "highest_NQR_line_MHz": 3.69}}}, "ground_state": {"method": "r²SCAN", "program": "dft", "energy_above_hull_meV_per_atom": 19, "magnetic_order": "antiferromagnetic", "kind_of_order_is_decided_in_this_method": false}, "notes_on_the_results": {"notes": ["In 10²¹ V/m², Vzz comes out as −0.08 (asymmetry 0.00) at Mn1. That isn't given as a value, since it changes much with the k-points.", "By Löwdin's projections, Nb's d orbitals hold 4.57 electrons, and dxy + dx²−y² − (dxz + dyz)/2 − dz² is −0.04, with z along the axis of Vzz. These counts move charge from anions to cations, so they compare only between sites with like neighbours, and to about 0.03 electron. A positive imbalance makes Vzz more positive, but uneven p orbitals, which aren't counted, often outweigh it.", "At Ti1, Ti2, Ti3 and Mn2, a coarser mesh of k-points may change the gradient by up to a quarter, or by 0.04 × 10²¹ V/m² where it is small.", "The remaining notes are on the crystal's structure and ground state.", "The magnetic order is undecided, since the lowest states are too close to rank with confidence."]}, "run_times": {"this_property": ["r²SCAN single point with electric field gradients, 2 runs (20 atoms, spin-polarised): 46 s (288 k-points) and 68 s (648 k-points) on 16 vCPUs (AMD EPYC).", "r²SCAN single point (20 atoms, 288 k-points, spin-polarised): 50 s on 16 vCPUs (AMD EPYC).", "Together these used 44 vCPU-minutes."]}}